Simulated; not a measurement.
{"fragment": "TiCp", "formula": "TiC5H5", "abbreviations": {"Cp": "cyclopentadienyl, C5H5"}, "face": "C54-TiSi₂(111)", "about": "Part of a network of reactions for the thermal atomic layer deposition of TiSi2 on itself. The slab was cut from the crystal at rev-vdW-DF2's lattice (a = 4.805, b = 8.267, c = 8.541 Å), and is 6.9 Å thick, with its lowest 42% of atoms held and Si outermost. In rev-vdW-DF2 it had the lowest surface energy of 26 endings of 9 low-index faces that aren't polar, each in its smallest cell, at chemical potentials midway between those of the film's equilibria with its two neighbouring solids. In rev-vdW-DF2's tests of this slab with Cl, CO and an adatom, a finer k-mesh than the energies' moved an energy of adsorption by up to 0.01 eV (1.1%), a wider cell (where the site was the same) by 0.006 eV (0.5%), and more held layers by 0.04 eV (3.5%), where the percentages are of those energies' mean size. The film is taken to be this form of the crystal, though it may grow in another, or be amorphous.", "method": "Plane-wave PAW DFT. rev-vdW-DF2 made the structures and vibrations, from starts that learned potentials proposed, and r²SCAN+rVV10, optB88-vdW and RPBE are single points on those structures. optB88-vdW is close kin to rev-vdW-DF2, so their agreement shows little, and RPBE has no dispersion, so it binds large fragments too weakly. A star marks what is adsorbed. Each fragment is alone in its cell on a clean face, where a film that grows is crowded and rough. Energies are electronic, with no zero-point energy unless they say so. The slab is Ti24Si48, with its lowest 30 atoms held, in a cell of 1.36 nm² by 22.5 Å, with a dipole correction. Its k-mesh is 2×2 shifted for structures and 3×3 for energies, which are extrapolated from a Gaussian smearing of 0.2 eV. Each energy had a search for lower electronic states. rev-vdW-DF2's also tested for a magnet, and the other methods have spin only where it found one. Free molecules and solids were relaxed in rev-vdW-DF2 too, in cells and meshes of their own, and each method has one cutoff for them and the slab. Atoms count as bonded within 1.22 times the sum of their covalent radii plus 0.1 Å, and hollows of different stacking aren't told apart. Wavenumbers are with the slab held still, so by the reduced mass the stretch of a bond to one of its atoms is too low, by up to about half where that atom is much the lighter.", "search": "The learned potential PET-MAD relaxed 112 starts, which were made by docking it at random sites. It then tried 96 changes to the lowest. Another learned potential relaxed 144 more starts. DFT relaxed 3 of the proposed structures.", "known_errors": ["Against 9 binding energies of H, O and small molecules on Ru, Rh and Ir, derived from measurements, the mean absolute error was 0.33 eV (29% of the mean size) in rev-vdW-DF2, 0.49 (43%) in r²SCAN+rVV10, 0.33 (29%) in optB88-vdW and 0.29 (25%) in RPBE. In rev-vdW-DF2, all of them were too strong. RPBE's error is mostly that of NH₃ and two alkanes, which it binds too weakly or not at all. In rev-vdW-DF2, 7 differences between them of over 0.2 eV (0.61 on average) were 25% off, and 100% had the right sign. So rev-vdW-DF2 missed our pass mark (0.2 eV and 25%, with differences under 50% off and 85% right in sign). Trends between faces are barely tested. No measured case had a halogen, a precursor or a large ligand, or was on Mo or a compound.", "In all 26 whole reactions that were checked against tabulated enthalpies (of metal halides, carbonyls and RuO₄), all four methods put the way from the gaseous precursor to the film too far uphill, by a mean 1.6 to 1.9 eV a molecule (47% to 57% of the mean size). Their spread doesn't show this error, and how it's shared among the steps is unknown.", "A random 75 early fragments were searched again, about three times as hard and from another seed. In rev-vdW-DF2 that found a state over 0.1 eV lower (3% of a mean formation energy) in 6 of them, by at most 0.8 eV. The larger ones among them had had about 50 to 65 starts on PET-MAD, where later ones have 112."], "first_starts_that_became_something_else_on_PET-MAD": {"TiH(cyclo[CCHCHCHCH])*": 1}, "formation_energy_eV": {"reaction": "Ti(solid) + 5 CH4(g) → Ti(Cp)* + 7.5 H2(g)", "rev-vdW-DF2": 3.11, "r²SCAN+rVV10": 3.68, "optB88-vdW": 3.07, "RPBE": 4.35, "range": "1.28 eV, 36% of their mean size (0.61 eV without RPBE)", "signs": "agree"}, "in_rev-vdW-DF2": {"bonded": "Ti to 4 Si and 1 Ti", "bonds_to_the_slab_Å": {"Ti1–Si(s)": [2.59, 2.64, 2.72, 2.79], "Ti1–Ti(s)": [2.79]}, "own_bonds_Å": {"Ti1–C2": 2.36, "Ti1–C4": 2.36, "C2–C4": 1.42, "Ti1–C6": 2.36, "C4–C6": 1.42, "Ti1–C8": 2.37, "C6–C8": 1.42, "Ti1–C10": 2.36, "C2–C10": 1.42, "C8–C10": 1.42}, "bader_charge_e": 0.81, "bader_charges_e": {"Ti1": 1.26, "C2": -0.14, "C4": -0.15, "C6": -0.15, "C8": -0.14, "C10": -0.14}, "work_function_eV": {"clean": 4.68, "with_it": 4.33}, "d_band_centre_of_the_bonded_atoms_when_clean_eV": 1.04, "largest_move_of_a_slab_atom_Å": 0.19, "wavenumbers_cm-1": "33 56 70 136 150 177 317 329 382 594 596 782 786 799 823 823 877 880 1000 1000 1047 1051 1114 1245 1352 1356 1417 1420 3130 3133 3145 3148 3157", "structure_Å": "Ti1 0.00 0.00 0.85; C2 0.36 1.19 2.85; H3 0.63 2.24 2.82; C4 -0.95 0.65 2.90; H5 -1.87 1.23 2.97; C6 -0.85 -0.77 2.91; H7 -1.69 -1.47 2.94; C8 0.52 -1.11 2.88; H9 0.93 -2.11 2.92; C10 1.28 0.10 2.83; H11 2.36 0.17 2.78; Ti(s) -0.10 0.02 -1.94; Si(s) -1.13 -2.15 -0.53; Si(s) 1.64 1.58 -0.48; Si(s) 1.19 -2.29 0.00; Si(s) -1.92 1.52 0.01"}, "run_times": ["a search for a fragment's poses with the learned potential PET-MAD (83 atoms): 518 s on 16 vCPUs (AMD EPYC).", "relaxations with a learned potential, and not DFT (83 atoms): 20 s on one shared H100.", "rev-vdW-DF2 relaxation of a slab, 4 runs (72 to 83 atoms): 25 to 293 s each on 16 vCPUs (AMD EPYC).", "rev-vdW-DF2 single point on a slab, with a search for lower electronic states, 3 runs (72 to 83 atoms): 15 to 300 s each on 16 vCPUs (AMD EPYC).", "r²SCAN+rVV10 single point on a slab, with a search for lower electronic states, 2 runs (72 to 83 atoms): 68 to 139 s each on 16 vCPUs (AMD EPYC).", "optB88-vdW single point on a slab, with a search for lower electronic states, 2 runs (72 to 83 atoms): 23 to 42 s each on 16 vCPUs (AMD EPYC).", "RPBE single point on a slab, with a search for lower electronic states, 2 runs (72 to 83 atoms): 29 to 31 s each on 16 vCPUs (AMD EPYC).", "rev-vdW-DF2 force constants of an adsorbate by finite differences in the DFT code, 2 runs (83 atoms): 381 to 556 s each on 16 vCPUs (AMD EPYC)."]}